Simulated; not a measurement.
{"title": "AsH₃(g) + Cl* → AsH₂* + HCl(g), at a surface Al atom on AlSb(110)", "sort": "exchange with a surface group", "process": "epitaxy on AlSb from the vapour, or its doping, pretreatment or contamination", "equation": "AsH₃(g) + Cl* → AsH₂* + HCl(g)", "surface": "AlSb(110): unreconstructed, and the face of cleavage rather than the usual one of growth. It is clean but for the reacting site. The site is two bonded surface atoms (Al and Sb), of which the first bears Cl and the second H. The step takes place at the first of those two atoms. In the equation, * marks a group on the surface.", "molecules": ["arsine"], "series": [{"series": "exchange with a surface group, as the crystal changes (reaction: AsH₃(g) + Cl* → AsH₂* + HCl(g); face: (110); cover of the other sites: none; other atom's group: H)", "what_changes": "the crystal", "here": "AlSb, at a surface Al atom"}, {"series": "exchange with a surface group, as the reaction changes (crystal: AlSb; face: (110); cover of the other sites: none; other atom's group: H; at a surface Al atom)", "what_changes": "the reaction", "here": "AsH₃(g) + Cl* → AsH₂* + HCl(g)"}], "method": {"slab": "The slab has 5 atomic layers, and was built at the bulk's r²SCAN+rVV10 lattice constants. Its lowest layer is held, as is the underside's ending of H. The top's reconstruction and cover were chosen, and weren't tested against others. For this record DFT relaxed all but the 24 held atoms of the slab's 74 (Al₃₀Sb₃₀H₁₃Cl), in a periodic cell of 13.06 by 12.32 Å at 90° (1.61 nm²) that is 25 Å high.", "dft": "Plane-wave PAW DFT in our DFT code, with a cutoff of 510 eV (around which the plane waves fade out), a 2×2 mesh of k-points shifted from Γ by 0.5 and 0.5 of a step, Gaussian smearing of 0.02 eV and a dipole correction. Each gas is one molecule in a box, at the same cutoff. Structures were converged on r²SCAN+rVV10's own forces, to 0.03 eV/Å unless a doubt says otherwise, by our optimiser, in which a learned potential only chooses the next point. Each energy is then a single point with a search for lower electronic states, magnetic ones included. The values in HSE06-D3(BJ), rev-vdW-DF2, RPBE and ωB97M-V are such single points on r²SCAN+rVV10's structures, and not those methods' own minima or saddles. RPBE has no dispersion term, so can put a state that dispersion binds, as it does a large adsorbed molecule, far too high.", "search": "Paths were searched with the potential PET-MAD (PET-MAD-S 1.6, learned from r²SCAN without spin), with D3(BJ) added. From 3 choices of reacting atoms it relaxed 97 poses with the bonds half made, tried to climb from 3 of them to saddles, and drove the bonds from 10 other starts, and found 9 paths, repeats included. A first search, which drew the gas to the group's own site, gave a higher path. This one drew it to the bare atoms beside that site. 2 of the lowest paths were then tried in DFT. The record gives one that runs downhill from the gas if there is one, and otherwise the lowest, preferring those without side reactions. A lower path, or another reaction altogether, may exist. Any barrier between the gas and the path's start wasn't searched for in DFT.", "zero_point_terms": "They are harmonic, from the vibrations of 13 atoms at and around the reacting bonds, with all the others held. Each is for r²SCAN+rVV10's own states, and needn't suit a method whose value is between others.", "warnings": "The optimiser's points go through the program's interface for dynamics, which can warn of a trajectory's energy whenever the search jumps to an unrelated structure. A real change of electronic state at a given structure shows against its single point, and is then listed as a doubt."}, "known_errors": ["This sort of step hasn't been checked against measurements. Where 17 of our saddles' energies from the gas were set against experiments, mostly for small molecules on silicon and metals, r²SCAN+rVV10 was off by 0.38 eV on average (70% of their mean size), and too low in 16. On the same structures the error was 0.30 eV (55%) in rev-vdW-DF2, 0.28 eV (51%) in RPBE.", "In 94 random steps of this kind, a second search with two to four times the tries found a path more than 0.1 eV lower, or one with no barrier, in 6, where barriers averaged 1.0 eV. Six slower ones hadn't ended, and neither search can find a mechanism that wasn't among its routes.", "On our structures, mostly of non-metals, VASP's single points repeated 133 of r²SCAN+rVV10's barriers to 0.008 eV on average (1% of their mean size), and 159 reaction energies to 0.012 eV (1%). A finer k-mesh moved such values by under 0.01 eV on average (under 1%), and by 0.17 eV at most.", "Energies are electronic ones, extrapolated to no smearing, with no zero-point, thermal or entropy terms and no spin–orbit coupling. They hold for this slab and coverage, and the slab's size wasn't varied for this case."], "doubts": ["Some of these results are doubtful; see the notes after them."], "reacting_bonds": {"site_and_mechanism": "the molecule's H atom bonds to the surface group's Cl atom, and the rest of the molecule stays on the surface", "bonds_to_form": ["H76–Cl74"], "bonds_to_break": ["As75–H76"], "pairs_that_the_search_drew_together": ["As75–Al7"], "bonds_free_to_break_or_stay": ["Al8–Cl74"]}, "outcome": "No saddle was found. The atoms were dragged into the product's bonding, and fell out of it when they were let go. So as far as it was followed, the step needs only the rise to the products apart. The rest of the way to the gas wasn't calculated.", "values": [{"quantity": "rise with no saddle", "definition": "The energy of the products apart less that of the path's start. r²SCAN+rVV10 found no saddle on the way. The other methods didn't test for one.", "eV": {"r²SCAN+rVV10": 1.93, "HSE06-D3(BJ)": 1.99, "rev-vdW-DF2": 1.71, "RPBE": 1.29, "ωB97M-V": 1.95}, "agreement": "The slab's 4 methods with dispersion span 0.28 eV, or 15% of r²SCAN+rVV10's value.", "zero_point_term_to_add_eV": {"r²SCAN+rVV10": -0.09}}, {"quantity": "adsorption energy", "definition": "The energy of the path's start less that of the reactants apart. It's negative where the gas binds, before it reacts. Only places near the reacting sites were searched.", "eV": {"r²SCAN+rVV10": -0.96, "HSE06-D3(BJ)": -1.18, "rev-vdW-DF2": -0.79, "RPBE": -0.34, "ωB97M-V": -0.99}, "agreement": "The slab's 4 methods with dispersion agree on the sign, and span 0.39 eV, or 41% of r²SCAN+rVV10's value. RPBE, without dispersion, has the same sign as r²SCAN+rVV10.", "zero_point_term_to_add_eV": {"r²SCAN+rVV10": 0.06}}, {"quantity": "reaction energy", "definition": "The energy of the products apart less that of the reactants apart. It's negative where the step releases energy. The surface after was relaxed from this path's end, and may not be in its lowest form.", "eV": {"r²SCAN+rVV10": 0.97, "HSE06-D3(BJ)": 0.81, "rev-vdW-DF2": 0.92, "RPBE": 0.95, "ωB97M-V": 0.96}, "agreement": "The slab's 4 methods with dispersion agree on the sign, and span 0.16 eV, or 16% of r²SCAN+rVV10's value. RPBE, without dispersion, has the same sign as r²SCAN+rVV10.", "zero_point_term_to_add_eV": {"r²SCAN+rVV10": -0.03}}], "notes": ["A separate search over sites and conformers found no product of this equation alone that lies more than 0.05 eV below this path's."], "states": {"about": "All of these are r²SCAN+rVV10's, unless a key names another method. An atom's number is its place in the cell, and a bonded neighbour is any atom within about 1.3 times the sum of the covalent radii, which at a saddle can be a mere contact. Energies count from the surface before the step, with any arriving gas far away. Stiff vibrations are the harmonic ones above 1300 cm⁻¹, of the atoms around the reacting bonds alone. A slab's gap and edges are those of the whole thin slab at its k-points, surface states and underside included, so they aren't the material's own. Those points omit Γ, so they can overstate even the slab's gap, and serve only to compare states. Where a molecule has no bound empty level, its LUMO is a state of its box. The dipole is the whole cell's, and is positive where its positive end is on top.", "in_order": [{"state": "the surface before the step", "is": "a minimum", "lengths_Å": {"Al8–Cl74": 2.13}, "stiff_vibrations_per_cm": [1947], "bonded_neighbours_Å": {"Al7": "Sb6 2.60, Sb19 2.61, Sb4 2.66", "Al8": "Cl74 2.13, Sb5 2.66, Sb20 2.67, Sb4 2.75", "Cl74": "Al8 2.13"}, "bader_charges_e": {"Al7": 1.69, "Al8": 2.02, "Cl74": -0.85}, "gap_eV": {"r²SCAN+rVV10": 1.5, "HSE06-D3(BJ)": 1.83}, "band_edges_from_the_vacuum_eV": {"r²SCAN+rVV10": {"highest_filled": -5.49, "lowest_empty": -3.99}, "HSE06-D3(BJ)": {"highest_filled": -5.66, "lowest_empty": -3.83}}, "dipole_e_Å": 0.0}, {"state": "the arriving gas", "is": "a molecule of AsH₃", "lengths_Å": {"As75–H76": 1.52}, "stiff_vibrations_per_cm": [2189, 2204, 2204], "bonded_neighbours_Å": {"As75": "H78 1.52, H77 1.52, H76 1.52", "H76": "As75 1.52"}, "bader_charges_e": {"As75": 0.75, "H76": -0.25}, "homo_lumo_gap_eV": {"r²SCAN+rVV10": 6.79, "HSE06-D3(BJ)": 6.85}}, {"state": "the path's start", "is": "a minimum", "energy_eV": -0.96, "lengths_Å": {"H76–Cl74": 3.25, "As75–H76": 1.5, "As75–Al7": 2.56, "Al8–Cl74": 2.15}, "stiff_vibrations_per_cm": [1938, 2188, 2255, 2272], "bonded_neighbours_Å": {"Al7": "As75 2.56, Sb6 2.64, Sb19 2.64, Sb4 2.69", "Al8": "Cl74 2.15, Sb5 2.66, Sb20 2.67, Sb4 2.73", "Cl74": "Al8 2.15", "As75": "H78 1.50, H77 1.50, H76 1.50, Al7 2.56", "H76": "As75 1.50"}, "bader_charges_e": {"Al7": 1.83, "Al8": 2.01, "Cl74": -0.86, "As75": 0.51, "H76": -0.16, "sum over the atoms from the gas": -0.03}, "gap_eV": {"r²SCAN+rVV10": 1.56, "HSE06-D3(BJ)": 1.89}, "dipole_e_Å": 0.39}, {"state": "the path's end", "is": "no minimum, but the point to which the atoms were dragged", "energy_eV": 0.85, "lengths_Å": {"H76–Cl74": 1.28, "As75–H76": 3.27, "As75–Al7": 2.47, "Al8–Cl74": 5.26}}, {"state": "the surface after the step", "is": "a minimum", "lengths_Å": {"As75–Al7": 2.46}, "stiff_vibrations_per_cm": [1943, 2136, 2161], "bonded_neighbours_Å": {"Al7": "As75 2.46, Sb6 2.67, Sb19 2.69, Sb4 2.76", "Al8": "Sb5 2.60, Sb20 2.61, Sb4 2.66", "As75": "H78 1.52, H77 1.53, Al7 2.46"}, "bader_charges_e": {"Al7": 1.85, "Al8": 1.68, "As75": -0.14}, "gap_eV": {"r²SCAN+rVV10": 1.48, "HSE06-D3(BJ)": 1.81}, "band_edges_from_the_vacuum_eV": {"r²SCAN+rVV10": {"highest_filled": -5.4, "lowest_empty": -3.92}, "HSE06-D3(BJ)": {"highest_filled": -5.57, "lowest_empty": -3.76}}, "dipole_e_Å": 0.07}, {"state": "the leaving gas", "is": "a molecule of HCl", "lengths_Å": {"H76–Cl74": 1.28}, "stiff_vibrations_per_cm": [2973], "bonded_neighbours_Å": {"Cl74": "H76 1.28", "H76": "Cl74 1.28"}, "bader_charges_e": {"Cl74": -0.29, "H76": 0.29}, "homo_lumo_gap_eV": {"r²SCAN+rVV10": 7.77, "HSE06-D3(BJ)": 8.29}}]}, "structures": {"about": "Positions in Å of the reacting groups and the atoms that hold them, with the vacuum along +z. The slab is periodic in its plane, so two bonded atoms may be printed a cell apart. The minima and saddles are r²SCAN+rVV10's.", "the path's start": "Sb4 2.21 4.62 15.90; Sb5 6.52 4.32 16.40; Sb6 -2.22 4.29 16.39; Al7 -0.17 5.86 15.85; Al8 4.52 6.05 16.13; Sb19 0.00 7.65 13.91; Sb20 4.37 7.60 13.96; Cl74 4.22 7.24 17.90; As75 0.15 7.22 18.00; H76 1.16 8.33 18.00; H77 0.60 6.43 19.19; H78 -1.03 7.93 18.59", "the surface after the step": "Sb4 2.13 4.66 15.94; Sb5 6.58 4.29 16.40; Sb6 -2.17 4.29 16.39; Al7 -0.21 6.10 16.21; Al8 4.55 5.70 15.58; Sb19 -0.01 7.58 13.98; Sb20 4.36 7.68 13.89; As75 0.11 7.38 18.28; H77 0.05 6.07 19.05; H78 -1.39 7.57 18.42"}, "notes_on_the_results": {"doubts": ["Another proposed path, which might be lower, came to nothing in DFT. It reacted in another way first."]}, "run_times": ["relaxations with the learned potential PET-MAD and D3(BJ) (74 atoms): 24 s on 8 vCPUs (AMD EPYC).", "search for the step's paths with the learned potential PET-MAD and D3(BJ), 2 runs (78 atoms): 623 to 1,567 s each on 16 vCPUs (AMD EPYC).", "r²SCAN+rVV10 relaxation in our DFT code, with the learned potential PET-MAD choosing the steps, 16 runs (74 to 78 atoms): 43 to 175 s each on 16 vCPUs (AMD EPYC, Intel Xeon).", "r²SCAN+rVV10 single point in our DFT code, with a search for lower electronic states, 20 runs (74 to 78 atoms): 86 to 330 s each on 16 vCPUs (AMD EPYC, Intel Xeon).", "r²SCAN+rVV10 relaxation of a molecule in our DFT code, with the learned potential PET-MAD choosing the steps, 3 runs (2 to 4 atoms): 14 to 41 s each on 8 vCPUs (AMD EPYC, Intel Xeon).", "r²SCAN+rVV10 single point of a molecule in our DFT code, with a search for lower electronic states, 3 runs (2 to 4 atoms): 14 to 26 s each on 8 vCPUs (AMD EPYC, Intel Xeon).", "r²SCAN+rVV10 search for saddles and their ends in our DFT code, with the learned potential PET-MAD choosing the steps, 2 runs (78 atoms): 1,671 to 4,828 s each on 16 vCPUs (AMD EPYC, Intel Xeon).", "rev-vdW-DF2 single point of a molecule in our DFT code, with a search for lower electronic states, 3 runs (2 to 4 atoms): 11 to 31 s each on 8 vCPUs (AMD EPYC, Intel Xeon).", "RPBE single point of a molecule in our DFT code, with a search for lower electronic states, 3 runs (2 to 4 atoms): 7 to 10 s each on 8 vCPUs (AMD EPYC, Intel Xeon).", "HSE06-D3(BJ) single point of a molecule in our DFT code, with a search for lower electronic states, 3 runs (2 to 4 atoms): 12 to 15 s each on 8 vCPUs (AMD EPYC, Intel Xeon).", "ωB97M-V single point of a molecule in our DFT code, with a search for lower electronic states, 3 runs (2 to 4 atoms): 30 to 70 s each on 8 vCPUs (AMD EPYC, Intel Xeon).", "rev-vdW-DF2 single point in our DFT code, with a search for lower electronic states, 2 runs (74 atoms): 55 to 196 s each on 16 vCPUs (AMD EPYC, Intel Xeon).", "RPBE single point in our DFT code, with a search for lower electronic states, 2 runs (74 atoms): 49 to 105 s each on 16 vCPUs (AMD EPYC, Intel Xeon).", "HSE06-D3(BJ) single point in our DFT code, with a search for lower electronic states, 2 runs (74 atoms): 21 to 25 s each on one H100.", "ωB97M-V single point in our DFT code, with a search for lower electronic states, 2 runs (74 atoms): 56 to 66 s each on one H100.", "rev-vdW-DF2 single points on 2 structures in our DFT code, with a search for lower electronic states, 2 runs (78 atoms): 173 to 243 s each on 16 vCPUs (AMD EPYC, Intel Xeon).", "RPBE single points on 2 structures in our DFT code, with a search for lower electronic states, 2 runs (78 atoms): 93 to 441 s each on 16 vCPUs (AMD EPYC, Intel Xeon Platinum 8259CL).", "HSE06-D3(BJ) single points on 2 structures in our DFT code, with a search for lower electronic states, 2 runs (78 atoms): 42 to 49 s each on one H100.", "ωB97M-V single points on 2 structures in our DFT code, with a search for lower electronic states, 2 runs (78 atoms): 118 to 132 s each on one H100.", "r²SCAN+rVV10 force constants by finite differences in our DFT code, 6 runs (74 to 78 atoms): 449 to 1,599 s each on 16 vCPUs (AMD EPYC, Intel Xeon).", "r²SCAN+rVV10 force constants by finite differences in our DFT code, 3 runs (2 to 4 atoms): 38 to 65 s each on 8 vCPUs (AMD EPYC, Intel Xeon).", "search for the lowest product with the learned potential PET-MAD and D3(BJ) (78 atoms): 117 s on 16 vCPUs (Intel Xeon)."]}